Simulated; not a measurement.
{"formula": "Y3Mg3IrCuZn", "space_group": "P-6", "property": "plasma frequency and Fermi velocity", "method": {"name": "r²SCAN", "program": "The DFT code and BoltzTraP2 26.3.1", "known_error": "In our tests on 28 metals, its plasma frequencies missed the measured ones by 13% in the median and were mostly too high, most of all in the magnets Fe and FeSn, at 1.7 and 2.6 times the measured."}, "notes": ["BoltzTraP2 interpolated the bands from 312 irreducible k-points. The sums over the Fermi surface are at 300 K, without spin–orbit coupling. The plasma frequency is Drude's, unscreened. All electrons are taken to have one mean free path λ, which isn't calculated. Correlations that make electrons heavier are left out."], "structure": {"cell": {"a": 7.552, "c": 3.935}, "sites": [["Y", "3j", 0.3103, 0.0689, 0], ["Mg", "3k", 0.0887, 0.6639, 0.5], ["Ir", "1b", 0, 0, 0.5], ["Cu", "1c", "1/3", "2/3", 0], ["Zn", "1f", "2/3", "1/3", 0.5]], "relaxed_in": "r²SCAN", "starting_structure": "a calculated one from the Open Quantum Materials Database"}, "values": {"plasma_frequency_eV": 3.65, "rms_fermi_velocity_1e5_m_per_s": 3.58, "resistivity_times_mean_free_path_1e-16_ohm_m2": 15.0, "lowest_plasma_frequency_eV": 3.1, "highest_plasma_frequency_eV": 4.55, "resistivity_times_mean_free_path_along_best_axis_1e-16_ohm_m2": 9.36, "resistivity_times_mean_free_path_along_worst_axis_1e-16_ohm_m2": 21.3}, "ground_state": {"method": "r²SCAN", "program": "dft", "energy_above_hull_meV_per_atom": 0, "magnetic_order": "none"}, "notes_on_the_results": {"notes": ["The plasma frequency is 3.10 eV in the ab plane and 4.55 along c, with a root mean square of 3.65. On their own k-mesh, these sums have 0.86 states per eV and atom at the Fermi level.", "The resistivity times λ is 21.3 × 10⁻¹⁶ Ω m² in the ab plane and 9.36 along c, with a harmonic mean of 15.0."]}, "run_times": {"this_property": ["r²SCAN single point with band energies (9 atoms, 270 k-points, bands at 56 k-points): 24 s on 4 vCPUs (AMD EPYC).", "r²SCAN single point with band energies, 4 runs (9 atoms, 270 k-points): from 12 s (bands at 126 k-points) to 19 s (bands at 320 k-points) on 16 vCPUs (AMD EPYC), summing to 63 s.", "BoltzTraP2, band interpolation and Boltzmann transport, 3 runs (9 atoms, 6 bands): from 4 s (56 irreducible k-points) to 6 s (312 irreducible k-points) on 4 vCPUs (AMD EPYC), summing to 14 s.", "Together these used 19 vCPU-minutes."]}}